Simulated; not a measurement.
{"formula": "RuRh2Pd2", "space_group": "P-3m1", "property": "band gap", "method": {"name": "HSE06, without phonons or spin–orbit coupling", "program": "dft", "known_error": "In our tests HSE06 closed several narrow gaps, of up to 0.3 eV, and an optical one of 0.75 eV. A zero can also be false where the real crystal has a lower symmetry."}, "structure": {"cell": {"a": 2.704, "c": 11.176}, "sites": [["Ru", "1a", 0, 0, 0], ["Rh", "2d", "1/3", "2/3", 0.1897], ["Pd", "2d", "1/3", "2/3", 0.6055]], "relaxed_in": "r²SCAN", "starting_structure": "a calculated one from the Alexandria database"}, "values": {"band_gap_eV": 0.0}, "ground_state": {"method": "r²SCAN", "program": "dft", "energy_above_hull_meV_per_atom": 28, "band_gap_eV": 0.0, "magnetic_order": "none"}, "run_times": {"this_property": ["HSE06 single point with band energies (5 atoms, 300 k-points, bands at 9 k-points): 25 s on 16 vCPUs (AMD EPYC)."]}}